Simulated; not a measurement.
{"formula": "TlAgTcCl6", "space_group": "P-31c", "property": "altermagnetism and spin splitting", "method": {"name": "r²SCAN+rVV10", "program": "dft", "known_error": "Its classing of a given order agreed with a second analysis for all 137 antiferromagnets in our tests, so it is as sure as the calculated order and structure."}, "notes": ["These values belong to the calculated collinear order, which may well not be the real one, and another order would have others.", "The values leave out spin–orbit coupling.", "The remaining notes are on the crystal's structure and ground state.", "Without a U, the gap in r²SCAN+rVV10 of a compound with moments on an open d shell can be several times too narrow.", "r²SCAN+rVV10 can choose the wrong magnetic order, or give one to a crystal that really has none."], "structure": {"cell": {"a": 6.785, "c": 12.601}, "sites": [["Tl", "2b", 0, 0, 0], ["Ag", "2c", "1/3", "2/3", 0.25], ["Tc", "2d", "2/3", "1/3", 0.25], ["Cl", "12i", 0.0406, 0.3934, 0.641]], "relaxed_in": "r²SCAN+rVV10", "starting_structure": "a calculated one from the Alexandria database"}, "values": {"is_altermagnet": false, "largest_spin_moment_within_a_sphere_μB": 2.02}, "ground_state": {"method": "r²SCAN+rVV10", "program": "dft", "energy_above_hull_meV_per_atom": 65, "magnetic_order": "antiferromagnetic"}, "notes_on_the_results": {"notes": ["In the calculated order, spins are opposed in 2/3 of the Tc–Tc pairs at 6.79 Å and in 1/3 at 7.42 Å. The real crystal's pattern can be another.", "It isn't an altermagnet, since a translation takes one spin's atoms to the other's, which makes the two spins' bands the same at every k-point. None of the orders that were searched is one."]}}